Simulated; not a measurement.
{"step": "O–H → H on another O, sought towards the channel's middle, in a cell of charge +1", "site": "one of the stack's own O atoms", "place": "4.1 Å into the amorphous InGaZnO₄ from interface 2, amorphous InGaZnO₄ over amorphous HfO₂", "stack": "amorphous HfO₂ on amorphous InGaZnO₄", "series": ["a proton's hop in amorphous InGaZnO₄, towards the channel's middle, in a stack of amorphous HfO₂ on amorphous InGaZnO₄, by its depth at interface 2, amorphous InGaZnO₄ over amorphous HfO₂"], "model": "The clean cell has 260 atoms and is 11.0 × 11.0 Å in the plane. It repeats 14 Å of amorphous InGaZnO₄ and 12 Å of amorphous HfO₂, with no vacuum. The periodic stack has 14 Å of amorphous InGaZnO₄ and 12 Å of amorphous HfO₂, with two abrupt interfaces and no hydrogen. Both glasses were melted and quenched together, with walls to keep their cations from mixing, on the learned potential NEP89, and then annealed on the learned potential PET-MAD, while a restraint kept the layers from polarising along the normal. This one was chosen from 8 that r²SCAN relaxed, by their energies, gaps, built-in fields and odd coordinations. r²SCAN aged it by keeping whichever of 280 local disturbances lowered it, and relaxed its atoms and its period at a fixed area. It is one model of many possible local structures.", "method": "Plane-wave PAW DFT in our DFT code, with waves that fade out about a cutoff of 510 eV and end at 561, the one k-point (¼, ¼, ¼) and 0.01 eV of Gaussian smearing. A model of springs sketched routes for this step, with its possible partners and the sides from which they meet. A learned potential followed those, and proposed 4 routes. The meta-GGA r²SCAN took a single point at each one's top, and relaxed the ends of the lowest 3, with all atoms free in a fixed lattice. It ran a climbing-image nudged elastic band of five inner images on 1 of them. The screened hybrid HSE06 then relaxed that route's ends and band again. The values in the double range-separated hybrid HISS are single points on HSE06's structures. A charge's periodic images are removed by this study's own solution of Komsa and Pasquarello's model for layered dielectrics. A band edge is the bulk's in the same functional, lined up by the potential in its layer. Every functional's start, top and end were solved with a search for lower electronic states. This is one step at one site of one model, and another mechanism can be lower. The energies have no vibrations, tunnelling or temperature.", "known_errors": "Against 10 measured activation energies of H₂'s reaction with dangling bonds and of the H's loss, with zero-point terms, HSE06 was 0.35 eV off on average (16% of their size). That missed our marks, but beat predicting no change between like cases. The others' mean misses were: HISS 0.36 eV (17%), r²SCAN 0.39 eV (18%). At the Si and Ge of a channel, its barriers counted from H₂ in the gas were on average 0.33 eV too low (21%), and its energies to free an H atom 0.48 eV too high (18%). Some of the measured barriers count from H₂ dissolved in the oxide, which could move that first error by 0.1 eV (6%) either way. Those are all in Si, SiGe, SiC or SiO₂, and no other material's, passivant's or step's energy was checked. In 162 cases drawn at random, a wider search from another seed found a top over 0.1 eV lower in r²SCAN for 11, by up to 1.05 eV (65% of its barrier). In 124 cases, VASP's r²SCAN barrier on the same structures differed by 0.01 eV on average (0.9%).", "notes": ["In HSE06 and r²SCAN the end lies under 0.03 eV below the top, and so is hardly a minimum.", "In r²SCAN another route's end, with the products placed otherwise, lies 0.97 eV under this one's, so the barrier from there is that much higher."], "conventions": "The reaction energy is the end's less the start's. Each is this route's own local minimum, with the reactants or the products side by side, and their lowest form can lie well under it. Atoms keep their numbers in the clean stack, but for added ones and the site's own H, which follow those, and z runs across the layers. Each near atom is given in one periodic image, so a bond may cross the cell's edge. An IAO charge is an atom's charge in our DFT code's intrinsic atomic orbitals. This thin cell's gap is wider than the bulk's, so it can hold a carrier on atoms that it would leave in a thick layer.", "bonds_in_HSE06": {"broken": ["In37–O220", "O240–H261"], "formed": ["O220–H261"]}, "barrier_eV": {"HSE06": 0.69, "HISS": 0.7, "r²SCAN": 0.73}, "reverse_barrier_eV": {"HSE06": 0.0, "HISS": 0.02, "r²SCAN": 0.0}, "reaction_energy_eV": {"HSE06": 0.68, "HISS": 0.68, "r²SCAN": 0.72}, "agreement_of_the_functionals": {"spread_of_the_barrier": "0.04 eV, or 6% of HSE06's barrier", "all_give_the_reaction_energy_one_sign": true}, "paths": {"HSE06": {"distance_along_it_angstrom": [0.0, 0.32, 0.71, 1.09, 1.5, 1.85, 2.02], "uncorrected_energy_eV": [0.0, 0.03, 0.14, 0.25, 0.44, 0.69, 0.68], "lengths_angstrom": {"In37–O220": [2.38, 2.4, 2.47, 2.57, 2.68, 2.67, 2.7], "O220–H261": [2.6, 2.45, 2.11, 1.8, 1.49, 1.1, 1.03], "O240–H261": [0.98, 0.97, 0.97, 0.98, 1.03, 1.36, 1.52]}}, "r²SCAN": {"distance_along_it_angstrom": [0.0, 0.32, 0.71, 1.09, 1.48, 1.84, 1.98], "uncorrected_energy_eV": [0.0, 0.03, 0.15, 0.29, 0.49, 0.73, 0.73], "lengths_angstrom": {"In37–O220": [2.34, 2.37, 2.42, 2.52, 2.62, 2.63, 2.65], "O220–H261": [2.62, 2.45, 2.13, 1.81, 1.48, 1.1, 1.04], "O240–H261": [0.99, 0.98, 0.97, 0.98, 1.04, 1.39, 1.52]}}}, "hydrogen's_vibrations_in_r²SCAN": {"moving_atoms_with_all_others_held": ["H261"], "harmonic_modes_per_cm": {"start": [922, 1106, 3065], "top": [954, 1424, 1583], "end": [1099, 1353, 2227]}, "note": "The top's unstable mode needs atoms that are held here, so it isn't among these, and the top's zero-point term keeps a mode too many.", "zero_point_energy_to_add_eV": {"barrier": {"H": -0.07, "D": -0.05}, "reverse_barrier": {"H": -0.044, "D": -0.031}, "reaction_energy": {"H": -0.026, "D": -0.018}}}, "rates": {"about": "Estimates as (kT/h) exp(−barrier/kT), with any zero-point term above, and with no entropy or tunnelling. They are for atoms that already lie as at that end, so the supply of a reactant isn't in them. A barrier under 0.15 eV has none, nor has a path with no top between its ends, or an end that is held or that lies over a dip. The isotope ratio is from the harmonic partition functions of the modes above. An error of 0.1 eV is a factor of 18 at 125 °C, and of 6 at 400 °C.", "forward at 125 °C": {"log10_per_second": {"HSE06": 5.1, "HISS": 4.9, "r²SCAN": 4.6}, "spread_in_decades": 0.5, "rate_over_that_with_D_for_every_moving_H": 1.8}, "forward at 400 °C": {"log10_per_second": {"HSE06": 8.5, "HISS": 8.4, "r²SCAN": 8.2}, "spread_in_decades": 0.3, "rate_over_that_with_D_for_every_moving_H": 1.4}}, "electrons_in_HSE06": {"gap of amorphous InGaZnO₄, eV": 2.62, "start": {"iao_charges": {"H261": 0.36, "O220": -0.87, "O240": -0.76}}, "top": {"iao_charges": {"H261": 0.35, "O220": -0.78, "O240": -0.83}}, "end": {"iao_charges": {"H261": 0.36, "O220": -0.76, "O240": -0.84}}}, "ends_in_HSE06": {"start": [{"atom": "H261", "bonds_angstrom": {"O240": 0.984}}, {"atom": "O220", "bonds_angstrom": {"Ga4": 1.852, "In36": 2.073, "In37": 2.377}, "bond_angles_degrees": [113.2, 114.3, 115.1]}, {"atom": "O240", "bonds_angstrom": {"H261": 0.984, "In25": 2.178, "In37": 2.23}, "bond_angles_degrees": [91.6, 96.3, 120.2]}], "end": [{"atom": "H261", "bonds_angstrom": {"O220": 1.03}}, {"atom": "O220", "bonds_angstrom": {"H261": 1.03, "Ga4": 1.878, "In36": 2.114}, "bond_angles_degrees": [85.6, 110.0, 124.8]}, {"atom": "O240", "bonds_angstrom": {"In37": 2.112, "In25": 2.126, "In27": 2.404}, "bond_angles_degrees": [101.7, 117.4, 131.9]}]}, "near_atoms_in_HSE06_angstrom": {"start": {"H261": [1.19, 0.0, -0.51], "O220": [-1.19, 0.66, 0.3], "O240": [0.95, -0.94, -0.64], "In37": [-1.13, -1.65, -0.26], "In36": [-0.29, 1.87, -1.12], "Ga4": [-0.73, 1.03, 2.06], "In25": [1.74, -1.47, 1.32], "O69": [1.63, 1.8, -0.32], "O66": [0.64, -0.11, 2.72], "O116": [-0.32, -2.31, 1.6], "O181": [0.39, 0.77, -2.92], "Zn52": [-3.17, 0.44, -1.0], "O124": [-3.15, -1.37, 0.37], "O102": [-2.11, 1.66, -2.26], "In27": [1.62, -0.98, -3.09], "O245": [3.43, -0.36, 0.56], "O115": [-2.14, 0.12, 2.89], "Zn43": [2.62, 1.76, -2.03], "O118": [1.81, -3.51, 0.41], "O75": [0.48, -2.71, -2.86], "Ga6": [1.48, -3.57, -1.43], "O234": [2.91, -2.55, -2.07]}, "top, those over 0.1 Å from the start": {"H261": [0.0, 0.0, 0.0], "O220": [-0.8, 0.66, 0.37], "O240": [0.71, -0.99, -0.6], "In37": [-1.18, -1.9, -0.29], "In36": [-0.19, 1.96, -1.17], "Ga4": [-0.62, 1.06, 2.18], "In25": [1.7, -1.44, 1.23], "O69": [1.67, 2.04, -0.3], "Zn52": [-3.23, 0.37, -1.09], "In27": [1.55, -0.97, -2.93], "Zn43": [2.66, 1.78, -1.94]}, "end, those over 0.1 Å from the start": {"H261": [-0.04, 0.07, 0.08], "O220": [-0.81, 0.69, 0.39], "O240": [0.72, -1.04, -0.63], "In37": [-1.18, -1.89, -0.3], "In36": [-0.19, 1.96, -1.18], "Ga4": [-0.62, 1.07, 2.22], "In25": [1.7, -1.44, 1.22], "O69": [1.66, 2.03, -0.29], "Zn52": [-3.24, 0.37, -1.1], "O102": [-2.11, 1.67, -2.15], "In27": [1.53, -0.97, -2.89], "Zn43": [2.66, 1.78, -1.94]}}, "run_times": ["r²SCAN relaxation in our DFT code (260 atoms): 120 s on 16 vCPUs (AMD EPYC).", "r²SCAN single point with a search for lower states in our DFT code, 4 runs (260 to 261 atoms): 162 to 281 s each on 32 vCPUs (AMD EPYC, Intel Xeon).", "sketches of the reaction's routes from a model of springs: 3 s on 2 vCPUs (AMD EPYC).", "searches for saddles and their ends with a learned potential, and not DFT (261 atoms): 27 s on one shared H100.", "r²SCAN single point in our DFT code, 4 runs (261 atoms): 63 to 94 s each on 16 vCPUs (AMD EPYC).", "r²SCAN relaxation of a reaction's end in our DFT code, 6 runs (261 atoms): 146 to 294 s each on 16 vCPUs (AMD EPYC, Intel Xeon).", "r²SCAN elastic band in our DFT code (261 atoms): 471 s on 32 vCPUs (AMD EPYC).", "HSE06 relaxation in our DFT code (260 atoms): 395 s on 32 vCPUs (AMD EPYC).", "HSE06 single point with a search for lower states in our DFT code, 3 runs (260 to 261 atoms): 63 to 70 s each on one H100.", "HSE06 relaxation of a reaction's end in our DFT code, 2 runs (261 atoms): 21 to 30 s each on one H200.", "HSE06 elastic band in our DFT code (261 atoms): 128 s on one H200.", "HSE06 single point with a search for lower states in our DFT code (261 atoms): 58 s on one H200.", "HISS single point with a search for lower states in our DFT code (261 atoms): 91 s on one H100.", "HISS single point with a search for lower states in our DFT code, 3 runs (260 to 261 atoms): 80 to 98 s each on one H200.", "r²SCAN displacements of hydrogen in our DFT code, 3 runs (261 atoms): 229 to 234 s each on 16 vCPUs (AMD EPYC)."]}